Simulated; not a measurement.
{"step": "H2* → 2 H*", "covered_by": "H*, 12 in the cell, or 11.7 a nm²", "face": "IrAl(110)", "about": "Part of a network of reactions for the thermal atomic layer deposition of IrAl on itself. The slab was cut from the crystal at rev-vdW-DF2's lattice (a = 3.006 Å), and is 6.5 Å thick, with its lowest 50% of atoms held and Al and Ir outermost. In rev-vdW-DF2 it had the lowest surface energy, by only 1 to 3%, of 8 endings of 5 low-index faces that aren't polar, each in its smallest cell, at chemical potentials midway between those of the film's equilibria with its two neighbouring solids. In rev-vdW-DF2's tests of this slab with Cl, CO and an adatom, a finer k-mesh than the energies' moved an energy of adsorption by up to 0.04 eV (2.2%), a wider cell (where the site was the same) by 0.02 eV (1.0%), and more held layers by 0.08 eV (4.1%), where the percentages are of those energies' mean size.", "method": "Plane-wave PAW DFT in our DFT code. rev-vdW-DF2 made the structures and vibrations, from starts that learned potentials proposed, and r²SCAN+rVV10, optB88-vdW and RPBE are single points on those structures. optB88-vdW is close kin to rev-vdW-DF2, so their agreement shows little. RPBE has no dispersion, so it binds large fragments too weakly, to the slab and to each other. A star marks what is adsorbed. Energies are electronic, with no zero-point energy unless they say so. PET-MAD ran with D3 dispersion. The slab is Al32Ir32, with its lowest 32 atoms held, in a cell of 1.02 nm² by 22.5 Å, with a dipole correction. Its k-mesh is 2×2 shifted for structures and 3×3 for energies, which are extrapolated from a Gaussian smearing of 0.2 eV. Each energy had a search for lower electronic states. rev-vdW-DF2's also tested for a magnet, and the other methods have spin only where it found one. In a bond or a structure the slab's atoms are marked (s) and the layer's (l), and z is from the slab's highest atom under the layer alone. Atoms count as bonded within 1.22 times the sum of their covalent radii plus 0.1 Å, and hollows of different stacking aren't told apart. Wavenumbers are with the slab held still, so by the reduced mass the stretch of a bond to one of its atoms is too low, by up to about half where that atom is much the lighter. The layer is held still too, so the stretch of a heavy atom's bond to one of its light atoms can be several times too low. The layer's copies are spectators, and whatever the equation names is added to them. Every structure has that same count, which stay whole on the slab but are arranged anew, and its energy is taken against the layer alone, as its own search arranged it, which needn't be the lowest way. What is added can squeeze the spectators into the rest of a small cell, which can cost more than on a wide face at this coverage. Only a metal atom that is added, bare or in a complex, may bond to spectators, and not if one of its ligands is their like. Any other bond to one counts as another species, and so as another step. Whether such a layer would form, or last at a process's temperature, isn't tested here. Each reactant and product is at its lowest found, in a cell of its own with the whole layer. But H2* was sought by landing the free molecule, so a lower form may lie behind a barrier. A path may pass through such a form, and the values still count from the given one.", "the_layer_alone_in_rev-vdW-DF2": {"copies_by_their_bonds": {"H to 1 Ir": 12}}, "search": "The learned potential PET-MAD began 18 scans and 40 guesses with the bonds half made, tried tops in 48 further arrangements of the spectators, and refined the lowest. DFT tried 3 of its lowest paths, and a lower one may exist. Moves between sites, of the spectators too, are taken to be faster than the step.", "known_errors": ["Against 15 barriers of small molecules on Ru, Rh, Ir and NiAl, derived from measurements (three are those of functionals that match molecular beams, one of them RPBE), the mean absolute error was 0.41 eV (46% of the mean size) in rev-vdW-DF2, 0.50 (55%) in r²SCAN+rVV10, 0.35 (39%) in optB88-vdW and 0.16 (18%) in RPBE. On average rev-vdW-DF2 put the 7 from the gas 0.56 eV (77%) too low, the 5 splittings on the surface 0.29 eV (31%) too low and the 3 recombinations 0.28 eV (22%) too high. In rev-vdW-DF2, 29 differences between them of over 0.2 eV (0.87 on average) were 58% off, and 86% had the right sign. So rev-vdW-DF2 missed our pass mark (0.2 eV and 25%, with differences under 50% off and 85% right in sign). RPBE met it. Trends between faces are barely tested. No measured case had a halogen, a precursor or a large ligand, or was on Mo or a silicide.", "That check is of clean faces. Among spectators only two values were checked, water's binding among O on Ru and CO's barrier to burning among O on Rh (with 0.44 of a layer, against the measured 0.5), and the mean absolute error was 0.18 eV (20% of the mean size) in rev-vdW-DF2, 0.33 (37%) in r²SCAN+rVV10, 0.18 (21%) in optB88-vdW and 0.27 (30%) in RPBE. These are too few for a pass.", "A lower arrangement may exist. A fragment that is no step's reactant has seldom had such a start.", "Of 161 random states and tops on covered faces, a search twice as long from another seed found one lower by over 0.1 eV for 29 (18%), by 1.12 eV at most, and only a higher one for 25. It found one for 1 of the 2 that had none.", "In 14 random cases with no spin in the narrower cells, VASP's r²SCAN+rVV10 gave the saddles' heights over their two ends within 0.008 eV of this program's on average (1.0% of their mean size), and 0.04 eV at worst."], "outcome": "The top is a saddle that was converged on DFT's forces, with a negative curvature along its mode. DFT relaxations from its two sides gave the structures before and after it. Those could stop at 0.05 eV/Å, so either may be a shelf and no true minimum.", "top_above_the_reactants_eV": {"covered": {"rev-vdW-DF2": 1.0, "r²SCAN+rVV10": 0.93, "optB88-vdW": 1.08, "RPBE": 1.16, "range": "0.23 eV, 22% of their mean size (0.15 eV without RPBE)"}, "clean": {"rev-vdW-DF2": 0.11, "r²SCAN+rVV10": 0.03, "optB88-vdW": 0.13, "RPBE": 0.21}}, "top_above_the_free_molecule_eV": {"covered": {"rev-vdW-DF2": 0.94, "r²SCAN+rVV10": 0.87, "optB88-vdW": 1.01, "RPBE": 1.17, "range": "0.30 eV, 30% of their mean size (0.14 eV without RPBE)", "signs": "agree"}, "clean": {"rev-vdW-DF2": 0.06, "r²SCAN+rVV10": -0.01, "optB88-vdW": 0.08, "RPBE": 0.22}}, "top_above_the_products_eV": {"covered": {"rev-vdW-DF2": 1.89, "r²SCAN+rVV10": 2.26, "optB88-vdW": 1.8, "RPBE": 1.93, "range": "0.46 eV, 23% of their mean size (0.46 eV without RPBE)"}, "clean": {"rev-vdW-DF2": 1.3, "r²SCAN+rVV10": 1.46, "optB88-vdW": 1.23, "RPBE": 1.25}}, "reaction_energy_eV": {"covered": {"rev-vdW-DF2": -0.89, "r²SCAN+rVV10": -1.33, "optB88-vdW": -0.72, "RPBE": -0.77, "range": "0.61 eV, 66% of their mean size (0.61 eV without RPBE)", "signs": "agree"}, "clean": {"rev-vdW-DF2": -1.2, "r²SCAN+rVV10": -1.43, "optB88-vdW": -1.09, "RPBE": -1.04}}, "rise_of_the_top_from_the_clean_face_eV": {"rev-vdW-DF2": 0.88, "r²SCAN+rVV10": 0.89, "optB88-vdW": 0.93, "RPBE": 0.96, "range": "0.08 eV, 9% of their mean size (0.05 eV without RPBE)", "signs": "agree"}, "rates": {"about": "By transition-state theory, at kT/h over the highest in free energy of the top and the two sides, with no tunnelling, diffusion or count of equivalent paths. Where two fragments meet, a constant is per site, and is to be multiplied by both coverages. The adsorbate's atoms vibrate harmonically on a rigid slab, with imaginary modes and those under 50 cm⁻¹ raised to that, which understates the entropy of what is loosely bound. They leave out the layer's own vibrations and the entropy of its arrangements.", "°C": [200, 300, 400], "forward": {"rev-vdW-DF2_zero_point_change_to_the_top_eV": 0.01, "rev-vdW-DF2_prefactor_over_the_top_at_300_°C_per_s": "1.6e+10", "log10_rate_constant_per_s": {"rev-vdW-DF2": [-0.4, 1.3, 2.5], "r²SCAN+rVV10": [0.4, 1.9, 3.0], "optB88-vdW": [-1.2, 0.6, 1.9], "RPBE": [-2.1, -0.1, 1.3], "range": [2.5, 2.0, 1.7], "range_without_RPBE": [1.6, 1.3, 1.1]}}, "backward": {"rev-vdW-DF2_zero_point_change_to_the_top_eV": -0.08, "rev-vdW-DF2_prefactor_over_the_top_at_300_°C_per_s": "7.4e+12", "log10_rate_constant_per_s": {"rev-vdW-DF2": [-6.4, -3.0, -0.6], "r²SCAN+rVV10": [-10.3, -6.3, -3.4], "optB88-vdW": [-5.5, -2.3, 0.0], "RPBE": [-6.9, -3.4, -0.9], "range": [4.8, 4.0, 3.4], "range_without_RPBE": [4.8, 4.0, 3.4]}}, "from_the_gas": {"about": "Of an ideal gas that is trapped at every collision, and then either leaves or takes this step, on 15 sites a nm². It assumes a free way to where the path begins, which may be a ready hole in the layer, so the real chance may be orders of magnitude lower.", "collisions_per_site_and_s_at_10_Pa": [57000.0, 52000.0, 48000.0], "log10_chance_per_collision_if_the_way_in_is_free": {"rev-vdW-DF2": [-12.1, -10.3, -9.1], "r²SCAN+rVV10": [-11.4, -9.8, -8.6], "optB88-vdW": [-12.8, -10.9, -9.6], "RPBE": [-14.6, -12.4, -10.9], "range": [3.2, 2.6, 2.3], "range_without_RPBE": [1.4, 1.1, 1.0]}}}, "in_rev-vdW-DF2": {"apart": {"H2*": "it lies clear of the slab", "H*": "H to 1 Ir"}, "along_the_path": {"before": {"eV_against_the_top_on_the_structures_mesh": -1.01, "parting_H1–H2_Å": 0.75, "bonded": "it lies clear of the slab"}, "top": {"eV_against_the_top_on_the_structures_mesh": 0.0, "parting_H1–H2_Å": 1.13, "bonded": "H to 1 Al; H to 1 Al and 1 Ir"}, "after": {"eV_against_the_top_on_the_structures_mesh": -0.41, "parting_H1–H2_Å": 2.29, "bonded": "H to 1 Al; H to 1 Ir"}}, "at_the_top": {"bonds_to_the_slab_Å": {"H1–Al(s)": [1.75], "H2–Al(s)": [1.85], "H2–Ir(s)": [1.86]}, "bader_charge_e": -0.46, "bader_charges_e": {"H1": -0.44, "H2": -0.02}, "work_function_eV": {"the_layer_alone": 4.78, "with_it": 4.82}, "wavenumbers_cm-1": "1025i 582 816 956 1236 1456", "to_the_nearest_spectators_Å": ["H2–H(l) 2.03", "H1–H(l) 2.25", "H1–H(l) 2.29"], "structure_Å": "H1 0.00 0.00 1.92; H2 -0.99 -0.09 1.37; Al(s) 0.46 0.13 0.23; Ir(s) -2.15 0.18 -0.05; H(l) -2.86 0.67 1.34; H(l) 0.38 2.11 1.22; H(l) 0.92 -2.04 1.42"}}, "notes": ["On the clean face, the saddle's mode hardly changes the reacting H–H distance, so it's mainly another motion, such as a turn, a slide or an approach to the slab.", "The two faces' tops are bound in unlike ways, so their difference includes a change of path."], "doubts": ["Some of these results are doubtful; see the notes after them."], "notes_on_the_results": {"doubts": ["On PET-MAD 17 of 40 starts of H2* on the clean face broke up, so it may split as it lands. Its state is only the lowest that stayed whole."]}, "run_times": ["a search for a fragment's layers with the learned potential PET-MAD (88 atoms): 1,201 s on 16 vCPUs (AMD EPYC).", "anneals by molecular dynamics, and relaxations with a learned potential, and not DFT (76 atoms): 182 s on one shared H100.", "relaxations with a learned potential, and not DFT (76 atoms): 1 s on one shared H100.", "rev-vdW-DF2 relaxation of a slab in our DFT code, 5 runs (76 atoms): 50 to 97 s each on 16 vCPUs (AMD EPYC).", "rev-vdW-DF2 single point on a slab in our DFT code, with a search for lower electronic states, 3 runs (76 to 78 atoms): 17 to 226 s each on 16 vCPUs (AMD EPYC, Intel Xeon).", "a search for a fragment's poses with the learned potential PET-MAD (66 atoms): 129 s on 16 vCPUs (AMD EPYC).", "a search for a step's saddles with the learned potential PET-MAD, 2 runs (66 to 78 atoms): 909 to 1,571 s each on 16 vCPUs (AMD EPYC).", "a search for a fragment's poses among spectators with the learned potential PET-MAD (78 atoms): 151 s on 16 vCPUs (AMD EPYC).", "rev-vdW-DF2 search for a saddle and its ends in our DFT code, with the learned potential PET-MAD choosing the steps (78 atoms): 665 s on 16 vCPUs (Intel Xeon).", "r²SCAN+rVV10 single point on a slab in our DFT code, with a search for lower electronic states, 2 runs (76 to 78 atoms): 73 to 108 s each on 16 vCPUs (AMD EPYC).", "optB88-vdW single point on a slab in our DFT code, with a search for lower electronic states, 2 runs (76 to 78 atoms): 29 to 45 s each on 16 vCPUs (AMD EPYC).", "RPBE single point on a slab in our DFT code, with a search for lower electronic states, 2 runs (76 to 78 atoms): 23 to 29 s each on 16 vCPUs (AMD EPYC).", "rev-vdW-DF2 force constants of an adsorbate by finite differences in our DFT code (78 atoms): 90 s on 16 vCPUs (AMD EPYC)."]}